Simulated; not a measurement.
{"formula": "MgNiBi", "space_group": "F-43m", "property": "vacancy", "of": {"defect": "Ni vacancy", "charge": 0}, "method": {"name": "r²SCAN supercell, relaxed in a fixed cell", "program": "dft", "known_error": "In 25 pure metals the vacancy's energy was 0.3 eV from the measured one on average and up to 1.1 eV off; no alloy or metallic compound was checked, and of magnetic compounds only two oxides, whose O vacancies were 0.3 and 0.9 eV too high."}, "notes": ["It is in a supercell of 48 atoms that repeats every 10.7 Å.", "In the compound the chemical potential of Ni is at most its element's, and wherever it is lower, the vacancy costs less by as much.", "The values leave out spin–orbit coupling."], "structure": {"cell": {"a": 6.2}, "sites": [["Mg", "4a", 0, 0, 0], ["Ni", "4c", 0.25, 0.25, 0.25], ["Bi", "4b", 0.5, 0.5, 0.5]], "relaxed_in": "r²SCAN", "starting_structure": "a calculated one from the Materials Project"}, "values": {"formation_energy_with_its_atom_put_in_its_element_eV": 0.09, "the_same_with_no_atom_moved_eV": 0.12, "element_as": "ferromagnetic fcc Ni (space group Fm-3m)", "change_of_net_moment_muB": 0.0}, "ground_state": {"method": "r²SCAN", "program": "dft", "energy_above_hull_meV_per_atom": 0, "magnetic_order": "none"}, "notes_on_the_results": {"notes": ["Relaxing moves the nearest atoms: 4 Mg by 0.05 Å inwards; 4 Bi by 0.03 Å outwards.", "A learned potential (PET-OMat) gave DFT its first guess, and found no other low minimum by pushing the atoms around this vacancy."]}, "run_times": {"this_property": ["The learned potential PET-OMat, relaxations of a supercell with a vacancy (47 atoms, 1 defect position): 32 s on 16 vCPUs (AMD EPYC).", "r²SCAN relaxation in a fixed cell, 2 runs (3×3×3 k-mesh, 3 steps): 16 s (47 atoms) and 17 s (48 atoms) on 16 vCPUs (Intel Xeon).", "r²SCAN single point, 3 runs (47 atoms): from 30 s (3×3×3 k-mesh, spin-polarised) to 54 s (6×6×6 k-mesh) on 16 vCPUs (Intel Xeon), summing to 2.2 min.", "r²SCAN single point, 3 runs: from 3 s (3 atoms, 432 k-points) to 50 s (47 atoms, 3×3×3 k-mesh) on 4 vCPUs, summing to 62 s.", "Together these used 56 vCPU-minutes.", "Its runs, timed or not, include those on the perfect crystal, but not any shared ones behind its element's energy."]}}